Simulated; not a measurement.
{"formula": "SrYMg2", "space_group": "P4/mmm", "property": "Bader charges", "method": {"name": "r²SCAN, with Bader's analysis of the density", "program": "our DFT code", "known_error": "In our tests on over 100 crystals, our DFT code's and VASP's mean charges of an element differed by 0.01 e in the median, and by about 0.3 e at most, in perchlorates, where our DFT code's match a calculation with all the electrons."}, "notes": ["A Bader charge is not an oxidation state: in a salt it's usually smaller, and in an alloy it also counts how the atoms share the space.", "Our own script averages the atoms' charges, and gives any maximum of the density on a bond between two like atoms of a non-metal or metalloid to those atoms.", "Electrons between the atoms, as in an electride, count as an atom's unless the density has a maximum there."], "values": {"mean_charges_e": {"Sr": 1.1, "Y": 0.98, "Mg": -1.04}, "mean_basin_volumes_Å3": {"Sr": 23.3, "Y": 27.0, "Mg": 38.0}}, "structure": {"cell": {"a": 5.705, "c": 3.879}, "sites": [["Sr", "1a", 0, 0, 0], ["Y", "1c", 0.5, 0.5, 0], ["Mg", "2e", 0, 0.5, 0.5]], "relaxed_in": "r²SCAN", "starting_structure": "a calculated one from the Alexandria database"}, "ground_state": {"method": "r²SCAN", "program": "our DFT code", "energy_above_hull_meV_per_atom": 71, "magnetic_order": "none"}, "run_times": {"this_property": ["Our DFT code, r²SCAN single point with Bader charges (4 atoms, 1,764 k-points): 23 s on 4 vCPUs (Intel Xeon)."]}}